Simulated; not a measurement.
{"formula": "FeTe2", "space_group": "Pnnm", "property": "the band gap in LAK, TASK, mTASK or HLE17, semilocal stand-ins for a hybrid", "method": {"name": "a meta-GGA made for gaps, starting from the crystal as relaxed in r²SCAN", "program": "VASP 6.6.1", "settings": {"functional": "HLE17"}, "run_in": "HLE17", "in_general": "Each meta-GGA is self-consistent on the ground state's structure and magnetic order, without spin–orbit coupling. In our tests against measured gaps, mean errors for s–p semiconductors and wide-gap insulators were: TASK +0.1 and −0.5 eV, mTASK +0.4 and +0.5, LAK −0.2 and −2.4, HLE17 −0.3 and −1.7, and r²SCAN −0.6 and −2.5. All were low for oxides with empty d shells, and TASK averaged −0.7 in oxides and fluorides. VASP gives the levels, and our own scripts find the band edges. Any check in GPAW calls Libxc through a wrapper of our own for LAK and HLE17, and makes some of its PAW files afresh.", "caveats": ["HLE17's authors scaled its exchange and correlation empirically, partly to match semiconductors' measured band gaps, and this crystal may have been among those used."]}, "structure": {"cell": {"a": 5.246, "b": 6.246, "c": 3.88}, "sites": [["Fe", "2a", 0, 0, 0], ["Te", "4g", 0.2241, 0.363, 0]], "relaxed_in": "r²SCAN", "starting_structure": "a calculated one from the Materials Project"}, "values": {"band_gap_in_HLE17_in_eV": 0.34, "excess_of_the_least_direct_gap_over_the_band_gap_in_HLE17_in_eV": 0.46}, "notes_on_the_results": {"notes": ["Band gap in HLE17, by VASP, on the structure that r²SCAN gave: 0.34 eV, indirect, from a point near k = (0.29, 0, 0) to the zone-boundary point k = (0, 0.5, 0.5). The least direct gap is 0.80 eV, at a point near k = (0.19, 0, 0). Here k is in the reciprocal axes of the conventional cell.", "Band gap in r²SCAN itself, by our DFT code in the ground state: 0.43 eV, indirect, from a point near k = (0.29, 0, 0) to the zone-boundary point k = (0, 0.5, 0.5)."]}, "run_times": {"this_calculation": ["VASP, HLE17 ground state and band-edge search (6 atoms, 144 k-points): 4.0 min on 16 vCPUs (Intel Xeon)."]}}